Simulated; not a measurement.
{"formula": "V3WMo3", "space_group": "P2_1/m", "property": "relaxed structure and formation energy", "method": {"name": "r²SCAN", "program": "dft", "known_error": "On alloys and other crystals with few anions or none in our tests, it missed measured formation enthalpies by 0.05 eV per atom and volumes by 1.5% on average. Its competing phases and elements may have used any of our builds. Put on one zero, their energies agreed within 0.13 meV per atom in nine of ten, but about one magnetic run in fifty ended in another state."}, "notes": ["A learned potential took the relaxation's first steps, and DFT finished it. No distortion of lower symmetry was looked for, except any that an order of spins or orbitals brings, so the crystal may be unstable against one.", "The values with spin–orbit coupling rest on a further run, with no atom moved. All the others leave it out.", "The hull is built from a list of measured and predicted phases of these elements, in the same method. Most of those were relaxed by a learned potential and then loosely by DFT, which in a few left the potential's cell as it was.", "In our tests the cohesive energies of 22 transition metals missed by 0.4 eV per atom on average, and a compound carries its elements' errors in proportion.", "The states at the Fermi level are averaged over about 0.1 eV.", "A label such as V1 counts that element's sites, in the structure's order.", "The formation energy is relative to bcc V, bcc W and bcc Mo.", "Our list of phases has no other structure of this formula, so none was compared."], "structure": {"cell": {"a": 6.714, "b": 4.355, "c": 7.526, "beta": 111.92}, "sites": [["V", "2e", 0.0722, 0.25, 0.1079], ["V", "2e", 0.3551, 0.25, 0.5338], ["V", "2e", 0.9269, 0.25, 0.3926], ["W", "2e", 0.7897, 0.25, 0.6775], ["Mo", "2e", 0.2101, 0.25, 0.8177], ["Mo", "2e", 0.4997, 0.25, 0.2543], ["Mo", "2e", 0.6468, 0.25, 0.9643]], "relaxed_in": "r²SCAN", "before_relaxation": {"source": "a calculated one from the Alexandria database", "space_group": "P2_1/m", "cell": {"a": 6.749, "b": 4.376, "c": 7.581, "beta": 111.8}, "sites": [["V", "2e", 0.0723, 0.25, 0.1078], ["V", "2e", 0.3548, 0.25, 0.5336], ["V", "2e", 0.9272, 0.25, 0.3929], ["W", "2e", 0.7892, 0.25, 0.6774], ["Mo", "2e", 0.2101, 0.25, 0.8177], ["Mo", "2e", 0.5001, 0.25, 0.2546], ["Mo", "2e", 0.6467, 0.25, 0.9643]]}}, "values": {"formation_energy_eV_per_atom": -0.107, "energy_above_hull_meV_per_atom": 19, "cohesive_energy_eV_per_atom": 5.66, "band_gap_eV": 0.0, "states_at_fermi_level_per_eV_per_atom": 0.57, "unenhanced_sommerfeld_coefficient_mJ_per_K2_per_mol_of_atoms": 1.34, "density_g_per_cm3": 10.16, "volume_Å3_per_atom": 14.58, "magnetic_order": "none", "formation_energy_with_spin_orbit_eV_per_atom": -0.101, "band_gap_with_spin_orbit_eV": 0.0, "states_at_fermi_level_with_spin_orbit_per_eV_per_atom": 0.57, "dimensions_of_bonding": 3, "is_polar": false, "nearest_neighbours_Å": {"W–Mo": 2.62, "V–Mo": 2.63, "V–W": 2.63}, "neighbours": {"V1": "7 Mo (3 at 2.65 to 2.67 and 4 at 3.06 to 3.07 Å), 3 W (2 at 2.66 and 1 at 3.08 Å) and 4 V (3 at 2.67 and 1 at 3.06 Å)", "V2": "5 Mo (1 at 2.63, 3 at 2.66 and 1 at 3.10 Å), 3 W (2 at 2.66 and 1 at 2.71 Å) and 6 V (1 at 2.67 and 5 at 3.06 to 3.09 Å)", "V3": "3 W (1 at 2.63 and 2 at 3.06 Å), 5 Mo (3 at 2.65 to 2.66 and 2 at 3.05 to 3.07 Å) and 6 V (4 at 2.67 and 2 at 3.07 Å)", "W": "5 Mo (2 at 2.62 to 2.67 and 3 at 3.05 to 3.09 Å) and 9 V (6 at 2.63 to 2.71 and 3 at 3.06 to 3.08 Å)", "Mo1": "1 W at 2.62 Å, 7 V (4 at 2.65 to 2.67 and 3 at 3.05 to 3.07 Å) and 6 Mo (3 at 2.68 to 2.72 and 3 at 3.10 to 3.13 Å)", "Mo2": "5 V (1 at 2.63 and 4 at 2.66 Å), 6 Mo (3 at 2.68 to 2.71 and 3 at 3.10 to 3.13 Å) and 3 W (1 at 3.05 and 2 at 3.09 Å)", "Mo3": "5 V (1 at 2.65 and 4 at 3.06 to 3.10 Å), 1 W at 2.67 Å and 8 Mo (6 at 2.68 to 2.72 and 2 at 3.12 Å)"}, "lowest_mixture_of_other_formulas": [{"formula": "V4Mo5", "space_group": "C2/m", "share_of_atoms": 0.643, "formation_energy_eV_per_atom": -0.135, "structure_is_from": "OQMD"}, {"formula": "VW2", "space_group": "I4/mmm", "share_of_atoms": 0.214, "formation_energy_eV_per_atom": -0.096, "structure_is_from": "OQMD"}, {"formula": "VMo", "space_group": "Pm-3m", "share_of_atoms": 0.143, "formation_energy_eV_per_atom": -0.13, "structure_is_from": "OQMD"}], "energy_above_that_mixture_meV_per_atom": 19}, "notes_on_the_results": {"notes": ["The relaxed crystal is itself among the listed phases, one from Alexandria.", "No lower state came from starting with parallel or opposed spins."]}, "run_times": {"relaxation_and_ground_state": ["The learned potential PET-OMat, first guess at the structure, which DFT may not use (14 atoms): 11 s on 4 vCPUs (AMD EPYC).", "r²SCAN single point, 2 runs (14 atoms): 17 s (168 k-points, light settings) and 25 s (48 k-points, spin-polarised) on 4 vCPUs (AMD EPYC).", "r²SCAN single point, 10 runs (14 atoms): from 12 s to 23 s (both of those: 168 k-points, spin-polarised, light settings) on 16 vCPUs (AMD EPYC), summing to 2.8 min.", "r²SCAN relaxation, 2 runs (14 atoms, 5 steps): 17 s (200 k-points) and 28 s (420 k-points) on 16 vCPUs (AMD EPYC).", "r²SCAN single point with band energies (14 atoms, 240 k-points, bands at 324 k-points): 25 s on 16 vCPUs (AMD EPYC).", "r²SCAN single point with density of states (14 atoms, 96 k-points, 768-point k-mesh for the density of states): 14 s on 16 vCPUs (AMD EPYC).", "r²SCAN+SOC single point with density of states (14 atoms, 96 k-points, 768-point k-mesh for the density of states): 66 s on 16 vCPUs (AMD EPYC).", "Together these used 88 vCPU-minutes."]}}